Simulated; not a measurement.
{"formula": "ScMgPd14", "space_group": "P4/mmm", "property": "Bader charges", "method": {"name": "r²SCAN, with Bader's analysis of the density", "program": "our DFT code", "known_error": "In our tests on over 100 crystals, our DFT code's and VASP's mean charges of an element differed by 0.01 e in the median, and by about 0.3 e at most, in perchlorates, where our DFT code's match a calculation with all the electrons."}, "notes": ["Sites are numbered by element in the order of the structure's list, and are given only where an element's atoms differ by 0.05 e or more.", "A Bader charge is not an oxidation state: in a salt it's usually smaller, and in an alloy it also counts how the atoms share the space.", "Our own script averages the atoms' charges, and gives any maximum of the density on a bond between two like atoms of a non-metal or metalloid to those atoms.", "Electrons between the atoms, as in an electride, count as an atom's unless the density has a maximum there."], "values": {"mean_charges_e": {"Sc": 1.66, "Mg": 1.62, "Pd": -0.23}, "charges_of_unlike_sites_e": {"Pd1": -0.01, "Pd2": -0.03, "Pd3": -0.05, "Pd4": -0.48, "Pd5": -0.27}, "mean_basin_volumes_Å3": {"Sc": 9.6, "Mg": 5.3, "Pd": 16.3}}, "structure": {"cell": {"a": 5.548, "c": 7.887}, "sites": [["Sc", "1a", 0, 0, 0], ["Mg", "1c", 0.5, 0.5, 0], ["Pd", "1b", 0, 0, 0.5], ["Pd", "1d", 0.5, 0.5, 0.5], ["Pd", "2e", 0, 0.5, 0.5], ["Pd", "2f", 0, 0.5, 0], ["Pd", "8r", 0.2498, 0.2498, 0.2493]], "relaxed_in": "r²SCAN", "starting_structure": "a calculated one from the Alexandria database"}, "ground_state": {"method": "r²SCAN", "program": "our DFT code", "energy_above_hull_meV_per_atom": 18, "magnetic_order": "none"}, "run_times": {"this_property": ["Our DFT code, r²SCAN single point with Bader charges (16 atoms, 864 k-points): 38 s on 16 vCPUs (Intel Xeon)."]}}